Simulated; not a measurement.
{"formula": "BaAg2GeS4", "space_group": "I-42m", "property": "spin–orbit splittings at the band edges", "method": {"name": "r²SCAN with spin–orbit coupling", "program": "dft", "known_error": "In our tests on 11 semiconductors with no atom heavier than tellurium, r²SCAN's split-off energies were typically 5% under the measured ones (in Carrier and Wei, arXiv:cond-mat/0403409), while its gaps are usually too narrow, and its spin splittings have had only one test against measurement (Sakano et al., arXiv:1205.3005)."}, "notes": ["The bands, and so the gap, were made self-consistent with spin–orbit coupling, with no atom moved.", "Coordinates of k are in the reciprocal axes of the conventional cell.", "The remaining notes are on the crystal's structure and ground state.", "r²SCAN puts Cu's and Ag's filled d levels too high, so such a compound's gap is typically 0.6 to 1.1 eV too narrow, and can close."], "values": {"r²SCAN_gap_without_the_coupling_eV": 1.04, "r²SCAN_gap_with_the_coupling_eV": 1.04, "valence_top_at": "zone-boundary point k = (0, 0, 1)", "conduction_bottom_at": "Γ", "valence_spin_splitting_meV": 0, "valence_spin_splitting_coefficient_α_eV_Å": "under 0.05", "conduction_spin_splitting_meV": 0, "conduction_spin_splitting_coefficient_α_eV_Å": "under 0.05"}, "measured": ["Measured: band gap 2.02 eV (powder, UV-Vis-NIR diffuse reflectance).", "Measured: band gap 2.02 eV (tetragonal)."], "structure": {"cell": {"a": 6.829, "c": 8.135}, "sites": [["Ag", "4d", 0, 0.5, 0.25], ["Ba", "2a", 0, 0, 0], ["Ge", "2b", 0, 0, 0.5], ["S", "8i", 0.1889, 0.1889, 0.3447]], "relaxed_in": "r²SCAN", "starting_structure": "a measured one from the Crystallography Open Database"}, "ground_state": {"method": "r²SCAN", "program": "dft", "energy_above_hull_meV_per_atom": 0, "magnetic_order": "none"}, "notes_on_the_results": {"notes": ["Without the coupling, neither edge is a threefold level that lies clear of the other bands, so no split-off energy is given.", "Spins at the valence edge: the band's two branches lie within 1 meV of each other. Near the zone-boundary point k = (0, 0, 1) they have no splitting that is linear in k, or one with a coefficient under 0.05 eV Å.", "Spins at the conduction edge: the band's two branches lie within 1 meV of each other. Near Γ they have no splitting that is linear in k, or one with a coefficient under 0.05 eV Å."]}, "run_times": {"this_property": ["r²SCAN+SOC single point with band energies (8 atoms, 75 k-points, with a search for the band edges): 57 s on 16 vCPUs (Intel Xeon)."]}}